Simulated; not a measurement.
{"series": "Ga on B's site in different crystals", "what_changes": "the host, in order of its band gap", "about": "These values are gathered from the members' own records, and the series may have further members that aren't given here. A pair of members is compared in the methods that have both. The methods disagree on it if two put it in opposite orders, each by more than any stated margin, and it's otherwise too close to tell if one is within that margin. Signs are counted likewise. A percentage is null where the mean size is within the margin. Agreement between methods doesn't show that they're right.", "quantities": [{"quantity": "formation energy from the elements at 0 K, with the Fermi level in mid-gap, in eV", "methods_and_checks": ["The guest comes from its element at 0 K, and any atom that it replaces returns to its own, so no compound limits their chemical potentials. The Fermi level is in the middle of HSE06's gap, and each method has its own lowest charge there. The elements have r²SCAN's structures and magnetic orders in each method, but for weak moments and moves worth under 0.05 eV, and any change that r²SCAN found in a larger supercell is added in each. Unless it's noted otherwise, the r²SCAN and rev-vdW-DF2 values are VASP's, shifted by our DFT code's difference from it on single points in r²SCAN. The HSE06 value comes from the same code and supercells as its levels, with no dispersion forces. The rev-vdW-DF2 value comes from single points in VASP on r²SCAN's structures and spins, at each charge within 0.5 eV of the lowest in r²SCAN. HSE06's and rev-vdW-DF2's formation energies haven't been checked against measurements."], "members": [{"member": "BAs (F-43m)", "r²SCAN": 1.01, "HSE06": 1.03, "rev-vdW-DF2": 1.19}, {"member": "BP (F-43m)", "r²SCAN": 2.03, "HSE06": 2.04, "rev-vdW-DF2": 2.12}, {"member": "Al7BN8 (Cm)", "r²SCAN": -0.91, "HSE06": -0.91, "rev-vdW-DF2": -0.49}, {"member": "BN (P6_3/mmc)", "r²SCAN+rVV10": 4.44, "rev-vdW-DF2": 4.54}, {"member": "BN (F-43m)", "r²SCAN": 4.71, "HSE06": 4.72, "rev-vdW-DF2": 4.87}], "agreement": {"margin": 0.1, "all methods": {"on_each_member's_sign": {"agree": 5, "disagree": 0}, "on_each_pair's_order": {"agree": 6, "disagree": 0}}, "r²SCAN against rev-vdW-DF2": {"on_each_member's_sign": {"agree": 4, "disagree": 0}, "on_each_pair's_order": {"agree": 6, "disagree": 0}, "mean_difference": -0.213, "mean_absolute_difference_as_percent_of_the_mean_size": 9.8, "mean_absolute_difference_in_changes_between_members_as_percent_of_their_mean_size": 5.9}, "HSE06 against rev-vdW-DF2": {"on_each_member's_sign": {"agree": 4, "disagree": 0}, "on_each_pair's_order": {"agree": 6, "disagree": 0}, "mean_difference": -0.203, "mean_absolute_difference_as_percent_of_the_mean_size": 9.3, "mean_absolute_difference_in_changes_between_members_as_percent_of_their_mean_size": 6.1}}}]}